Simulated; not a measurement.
{"formula": "Tl2CdZnF6", "space_group": "P4/mmm", "property": "band gap", "method": {"name": "HSE06, without phonons or spin–orbit coupling, but for the values that name the coupling", "program": "dft"}, "notes": ["The change that spin–orbit coupling makes to the gap is from HSE06 made self-consistent with it.", "In our tests on five halides of Tl or Pb, HSE06's gap with the coupling was 0.4 to 1.0 eV narrower than the measured one."], "structure": {"cell": {"a": 4.3, "c": 8.456}, "sites": [["Tl", "2g", 0, 0, 0.2637], ["Cd", "1c", 0.5, 0.5, 0], ["Zn", "1d", 0.5, 0.5, 0.5], ["F", "2e", 0, 0.5, 0.5], ["F", "2f", 0, 0.5, 0], ["F", "2h", 0.5, 0.5, 0.2702]], "relaxed_in": "r²SCAN", "starting_structure": "a calculated one from the Alexandria database"}, "values": {"band_gap_eV": 5.09, "gap_type": "indirect", "valence_top_at": "M", "conduction_bottom_at": "Γ", "least_direct_gap_eV": 5.17, "least_direct_gap_at": "Γ", "band_gap_with_spin_orbit_eV": 4.94, "least_direct_gap_with_spin_orbit_eV": 5.02}, "ground_state": {"method": "r²SCAN", "program": "dft", "energy_above_hull_meV_per_atom": 12, "band_gap_eV": 4.24, "band_gap_with_spin_orbit_eV": 4.07, "magnetic_order": "none"}, "notes_on_the_results": {"on_the_method": {"known_error": "In our tests on ten ionic halides to which it gave 4 to 6 eV, HSE06 was 1.1 to 2.6 eV narrower than the measured band gap."}}, "run_times": {"this_property": ["HSE06 single point with band energies (10 atoms, 75 k-points, bands at 4 k-points): 20 s on 16 vCPUs (Intel Xeon).", "HSE06 single point (10 atoms, 32 k-points): 13 s on 16 vCPUs (Intel Xeon).", "HSE06+SOC single point (10 atoms, 32 k-points): 37 s on 16 vCPUs (Intel Xeon).", "Together these used 19 vCPU-minutes."]}}